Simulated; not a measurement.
{"formula": "Tm2CBrCl", "space_group": "P3m1", "property": "refractive index and optical absorption", "method": {"name": "r²SCAN+rVV10 by independent particles, moved to HSE06's gap, without excitons, local fields, phonons or spin–orbit coupling", "program": "our DFT code", "known_error": "We have no test with 4f electrons held in the core, and in our tests on 54 other crystals with direct gaps over 1.2 eV, it missed the refractive index measured below the gap by 3% on average."}, "notes": ["Local fields would lower the index and the absorption most for light polarised perpendicular to its layers. In our tests on four layered semiconductors, that index less the one within the layers was 0.2 to 0.6 too high, so a large birefringence may be half the real one, and a small one many times too small or of the wrong sign. The 4f electrons of Tm are held in the core, so every transition from or to them is missing, and the real crystal can absorb light below these onsets.", "The onsets share the error of HSE06's gap. In our tests on six semiconductors with 4f electrons in the core, HSE06's gap was narrower than the measured one, mostly an edge of absorption, by 0.35 eV on average and by up to 0.6.", "The remaining notes are on the crystal's structure and ground state.", "Tm is calculated as trivalent, with its 4f electrons held in the core, so their moment and levels are left out. Its PAW file is pslibrary's, regenerated with an added f projector that was set by agreement with VASP.", "Tm's empty 4f level may really lie below the conduction band, and narrow the gap. Tm is really divalent in salts such as its diiodide, but is held trivalent here. So this crystal may really lie above a mixture that holds Tm²⁺.", "The gap in r²SCAN+rVV10 is typically 20 to 30% too narrow, by our tests."], "values": {"refractive_index_at_long_wavelengths": 2.55, "electronic_permittivity": 6.51, "refractive_index_at_589_nm": 2.65, "refractive_index_at_589_nm_by_polarisation": {"across c": 2.72, "along c": 2.64}, "birefringence_at_long_wavelengths": 0.31, "birefringence_at_589_nm": 0.09, "abbe_number": null, "onset_of_direct_absorption_at_1_per_μm_eV": 1.74, "onset_above_band_gap_eV": 0.13, "onset_of_direct_absorption_at_10_per_μm_eV": 1.77, "direct_absorption_at_589_nm_per_μm": 20, "efficiency_of_an_ideal_solar_cell_0.5_μm_thick_by_direct_absorption_percent": 25.8}, "structure": {"cell": {"a": 3.644, "c": 9.352}, "sites": [["Tm", "1a", 0, 0, 0], ["Tm", "1b", "1/3", "2/3", 0.2779], ["C", "1c", "2/3", "1/3", 0.1392], ["Br", "1a", 0, 0, 0.482], ["Cl", "1b", "1/3", "2/3", 0.8175]], "relaxed_in": "r²SCAN+rVV10", "starting_structure": "a calculated one from the Open Quantum Materials Database"}, "ground_state": {"method": "r²SCAN+rVV10", "program": "our DFT code", "energy_above_hull_meV_per_atom": 2, "magnetic_order_without_4f_moments": "none"}, "notes_on_the_results": {"notes": ["Every transition is moved up by 0.48 eV, which makes the least direct gap 1.74 eV, as in HSE06. The band gap in HSE06 is 1.61 eV, and without phonons nothing is absorbed between the two.", "The transition across r²SCAN+rVV10's least direct gap, at M, is allowed: its Kane energy 2|p|²/m is 1.24 eV, as a mean over polarisations (1.9 across c and 0.00 along c).", "Some polarisation reaches 1 per μm at 1.74 eV, and at 2.01 eV all of them do, a spread of 0.27 eV. By axis, it is first reached at 1.74 eV across c and 2.01 eV along c.", "Up to 9 eV, the mean ε₂, smoothed by 0.1 eV, has peaks of 5.4 at 1.9 eV, 3.9 at 3.4 eV, 5.2 at 6.5 eV and 6.6 at 7.8 eV.", "Light of 589 nm lies above the direct gap, so the index there is the real part of a complex one, which we haven't tested and which can change fast with the wavelength. The mean index doesn't rise from 656 nm to 486, where it is 3.03 and 2.32, so it has no Abbe number.", "Sunlight (AM1.5G) offers 25.2 mA/cm² above the band gap of 1.61 eV, of which a film 500 nm thick on a mirror, with no reflection at its front, absorbs 21.5 by direct transitions. With only the radiative loss of a perfect absorber with that gap, a film's efficiency would be 25.8%."]}, "run_times": {"this_property": ["Our DFT code, HSE06 single point with band energies (5 atoms, 144 k-points, bands at 4 k-points): 59 s on 16 vCPUs (Intel Xeon).", "Our DFT code, r²SCAN+rVV10 single point with independent-particle optics (5 atoms, 192 k-points, 52 bands, k·p interpolation between the k-points): 38 s on 4 vCPUs (Intel Xeon).", "Our DFT code, r²SCAN+rVV10 single point with independent-particle optics (5 atoms, 192 k-points, 1 k-point for the optics, 18 empty bands): 21 s on 4 vCPUs (Intel Xeon).", "Together these used 20 vCPU-minutes."]}}